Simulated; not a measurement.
{"formula": "Sn", "space_group": "Fd-3m", "property": "Mössbauer parameters", "of": {"nucleus": "119Sn"}, "method": {"name": "r²SCAN", "program": "dft", "known_error": "In our tests its isomer shifts missed 27 measured ones by 0.12 mm/s on average, and its splittings were typically a quarter off, and too large for tin(II)."}, "notes": ["The parameters are for atoms at rest.", "The isomer shift is against CaSnO₃ or SnO₂, from the density at the nucleus by a straight line that is fitted to measured shifts. How well it ranks similar crystals hasn't been tested.", "The values leave out spin–orbit coupling."], "caution": "The crystal's structure or ground state is in some doubt; see the notes after the results.", "structure": {"origin_choice": 2, "cell": {"a": 6.566}, "sites": [["Sn", "8a", 0.125, 0.125, 0.125]], "relaxed_in": "r²SCAN", "starting_structure": "a measured one from the Crystallography Open Database"}, "values": {"sites": {"Sn": {"isomer_shift_mm_per_s": 2.0, "quadrupole_splitting_mm_per_s": 0}}}, "measured": ["The measured isomer shift of its Sn atoms is 2.02 mm/s, against SnO₂ (quoted by Velten, thesis, 2021)."], "ground_state": {"method": "r²SCAN", "program": "dft", "energy_above_hull_meV_per_atom": 0, "magnetic_order": "none"}, "notes_on_the_results": {"notes": ["By Löwdin's projections, Sn's valence shell holds 1.37 s and 2.61 p electrons. These counts move charge from anions to cations, so they compare only between sites with like neighbours, and to about 0.03 electron. In a few test crystals an s electron was worth about +3.6 mm/s of shift, and a p electron −0.4.", "The remaining notes are on the crystal's structure and ground state.", "The ground state's bands, in r²SCAN, touch or overlap only slightly, and that functional can close a real gap."]}, "run_times": {"this_property": ["r²SCAN single point with electric field gradients, 2 runs (2 atoms): 3 s (18×18×18 k-mesh) and 6 s (24×24×24 k-mesh) on 4 vCPUs (AMD EPYC).", "r²SCAN single point (2 atoms, 14×14×14 k-mesh): 3 s on 4 vCPUs (AMD EPYC).", "Together these used 48 vCPU-seconds."]}}